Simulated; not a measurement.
{"formula": "CrTaTe4", "space_group": "C2/m", "property": "electric field gradients and quadrupole couplings", "method": {"name": "r²SCAN+rVV10", "program": "dft", "known_error": "In our tests on 74 crystals, none a known magnet or with a U, 83 quadrupole couplings lay typically 10% from the measured ones, but small ones can be far off, and in four salts with nearly degenerate d orbitals Fe's Mössbauer splittings were mostly 1.6 to 3 times too large."}, "notes": ["The gradients are for atoms at rest. Vzz is the tensor's principal value of largest size. A coupling is the size of eQVzz/h, for the isotope's tabulated quadrupole moment Q (Stone, IAEA, INDC(NDS)-0833, 2021). A site's number counts its element's sites in the structure's order.", "Spin–orbit coupling is left out, which can move the gradients at and beside Ta and Te. In our tests it moved some heavy elements' by next to nothing, and Bi's in Bi₂Se₃ by over half.", "The gradients are those of the magnetic state, whose order, uneven filling of the orbitals or slight distortion can give a site a gradient or an asymmetry that the structure's symmetry forbids. Where it makes a site's atoms differ, the largest is given. An NQR line leaves out the hyperfine field of that order, which would split it.", "The remaining notes are on the crystal's structure and ground state.", "r²SCAN+rVV10 can give a metal moments that are too large, or that the real one lacks, and can choose the wrong order."], "caution": "Some of these results are doubtful; see the notes after them.", "values": {"sites": {"Cr": {"Vzz_1e21_V_per_m2": 2.16, "asymmetry": 0.91, "Vzz_axis": "at 45° to its shortest bond (to Te)", "isotope": "53Cr", "quadrupole_coupling_size_MHz": 7.83, "highest_NQR_line_MHz": 4.42}, "Ta": {"Vzz_1e21_V_per_m2": -15.5, "asymmetry": 0.64, "isotope": "181Ta", "quadrupole_coupling_size_MHz": 1190, "highest_NQR_line_MHz": 244}, "Te1": {"Vzz_1e21_V_per_m2": -14.6, "asymmetry": 0.18}, "Te2": {"Vzz_1e21_V_per_m2": -14.0, "asymmetry": 0.48}}}, "structure": {"cell": {"a": 14.995, "b": 3.773, "c": 6.525, "beta": 115.72}, "sites": [["Cr", "2a", 0, 0, 0], ["Ta", "2d", 0, 0.5, 0.5], ["Te", "4i", 0.1268, 0, 0.4518], ["Te", "4i", 0.376, 0, 0.0377]], "relaxed_in": "r²SCAN+rVV10", "starting_structure": "a calculated one from the Alexandria database"}, "ground_state": {"method": "r²SCAN+rVV10", "program": "dft", "energy_above_hull_meV_per_atom": 18, "magnetic_order": "antiferromagnetic"}, "notes_on_the_results": {"notes": ["By Löwdin's projections, Cr's d orbitals hold 4.94 electrons, and dxy + dx²−y² − (dxz + dyz)/2 − dz² is +0.02, with z along the axis of Vzz. These counts move charge from anions to cations, so they compare only between sites with like neighbours, and to about 0.03 electron. A positive imbalance makes Vzz more positive, but uneven p orbitals, which aren't counted, often outweigh it.", "At Ta, Te1 and Te2, a coarser mesh of k-points may change the gradient by up to a quarter, or by 0.04 × 10²¹ V/m² where it is small.", "Where the asymmetry is near 1, Vzz's sign and axis say little.", "The remaining notes are on the crystal's structure and ground state.", "Spin–orbit coupling takes the ground state's density of states at the Fermi level from 0.13 to 0.17 per eV per atom."]}, "run_times": {"this_property": ["r²SCAN+rVV10 single point with electric field gradients, 2 runs (12 atoms, spin-polarised): 39 s (320 k-points) and 73 s (735 k-points) on 16 vCPUs (AMD EPYC).", "r²SCAN+rVV10 single point (12 atoms, 320 k-points, spin-polarised): 58 s on 16 vCPUs (AMD EPYC).", "Together these used 45 vCPU-minutes."]}}